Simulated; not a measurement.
{"formula": "Rb2U2TiSe6", "space_group": "C2/m", "property": "relaxed structure and formation energy", "method": {"name": "r²SCAN+rVV10", "program": "dft", "known_error": "On compounds of Pa to Cm in our tests, with or without rVV10, it missed over 50 measured formation enthalpies by 0.07 to 0.08 eV per atom and 147 volumes by 2.2% on average. Its competing phases and elements may have used any of our builds. Put on one zero, their energies agreed within 0.13 meV per atom in nine of ten, but about one magnetic run in fifty ended in another state."}, "notes": ["A learned potential took the relaxation's first steps, and DFT finished it. No distortion of lower symmetry was looked for, except any that an order of spins or orbitals brings, so the crystal may be unstable against one.", "The values with spin–orbit coupling rest on a further run, with no atom moved and the spins started along c. All the others leave it out. With Pa to Cm we haven't tested the coupling's effect on the formation energy against measurement, and it can differ much between functionals and between programs.", "The hull is built from a list of measured and predicted phases of these elements, in the same method. Most of those were relaxed by a learned potential and then loosely by DFT, which in a few left the potential's cell as it was.", "In our tests the cohesive energies of 22 transition metals missed by 0.4 eV per atom on average, and a compound carries its elements' errors in proportion.", "In our tests the cohesive energies of Th to Cm missed by up to 1 eV per atom.", "The states at the Fermi level are averaged over about 0.1 eV.", "A label such as Se1 counts that element's sites, in the structure's order.", "The formation energy is relative to bcc Rb, α-U, ω-Ti (lower in r²SCAN+rVV10 than its usual form) and trigonal Se.", "Our list of phases has no other structure of this formula, so none was compared.", "A partly filled 5f shell has several states in r²SCAN, and a calculation can end in one that is up to 0.1 eV per atom above the lowest, with another gap and another ranking of the magnetic orders.", "The moments on uranium are the spins alone, without the orbital moment, which opposes the spin and is usually as large or larger. The real moments on uranium, and their order, may be quite different, or they may vanish.", "Uranium has no stable isotope, so this crystal is radioactive.", "Without a U, r²SCAN+rVV10 can turn an insulating sulfide or selenide with moments into a metal, as r²SCAN did GaV₄S₈ in our tests, though most such metals had no gap in HSE06 either.", "r²SCAN+rVV10 can give a metal moments that are too large, or that the real one lacks, and can choose the wrong order."], "caution": "Some of these results are doubtful; see the notes after them.", "values": {"formation_energy_eV_per_atom": -1.532, "energy_above_hull_meV_per_atom": 25, "cohesive_energy_eV_per_atom": 4.7, "band_gap_eV": 0.0, "states_at_fermi_level_per_eV_per_atom": 0.24, "unenhanced_sommerfeld_coefficient_mJ_per_K2_per_mol_of_atoms": 0.57, "density_g_per_cm3": 5.61, "volume_Å3_per_atom": 31.44, "magnetic_order": "ferromagnetic", "kind_of_order_is_decided_in_this_method": false, "net_moment_μB_per_formula_unit": 6.0, "formation_energy_with_spin_orbit_eV_per_atom": -1.529, "band_gap_with_spin_orbit_eV": 0.0, "states_at_fermi_level_with_spin_orbit_per_eV_per_atom": 0.24, "dimensions_of_bonding": 3, "is_polar": false, "nearest_neighbours_Å": {"Ti–Se": 2.7, "U–Se": 2.86, "Rb–Se": 3.4}, "neighbours": {"Rb": "6 Se (2 at 3.40, 2 at 3.41 and 2 at 3.46 Å)", "U": "6 Se (4 at 2.86 and 2 at 2.87 Å) [USe₆ octahedron, angles 83 to 94°]", "Ti": "6 Se at 2.70 Å [TiSe₆ octahedron]", "Se1": "1 Ti at 2.70 Å, 2 U at 2.86 Å and 2 Rb at 3.40 Å", "Se2": "1 Ti at 2.70 Å, 2 U at 2.86 and 2.87 Å and 2 Rb at 3.41 and 3.46 Å"}, "lowest_mixture_of_other_formulas": [{"formula": "Rb2U3Se6", "space_group": "C2/m", "share_of_atoms": 0.615, "formation_energy_eV_per_atom": -1.615, "structure_is_from": "Alexandria"}, {"formula": "RbTi5Se8", "space_group": "C2/m", "share_of_atoms": 0.196, "formation_energy_eV_per_atom": -1.431, "structure_is_from": "the Materials Project"}, {"formula": "Rb2TiSe3", "space_group": "C2/c", "share_of_atoms": 0.126, "formation_energy_eV_per_atom": -1.464, "structure_is_from": "Alexandria"}, {"formula": "Rb2U2Se5", "space_group": "Cmce", "share_of_atoms": 0.063, "formation_energy_eV_per_atom": -1.573, "structure_is_from": "Alexandria"}], "energy_above_that_mixture_meV_per_atom": 25}, "structure": {"cell": {"a": 7.081, "b": 12.118, "c": 8.415, "beta": 106.67}, "sites": [["Rb", "4g", 0, 0.1706, 0], ["U", "4h", 0, 0.333, 0.5], ["Ti", "2c", 0, 0, 0.5], ["Se", "4i", 0.2493, 0, 0.3103], ["Se", "8j", 0.2248, 0.1574, 0.6919]], "relaxed_in": "r²SCAN+rVV10", "before_relaxation": {"source": "a calculated one from the Alexandria database", "space_group": "C2/m", "cell": {"a": 6.978, "b": 11.974, "c": 8.618, "beta": 106.02}, "sites": [["Rb", "4g", 0, 0.17, 0], ["U", "4h", 0, 0.3329, 0.5], ["Ti", "2c", 0, 0, 0.5], ["Se", "4i", 0.2498, 0, 0.3109], ["Se", "8j", 0.2243, 0.1568, 0.6905]]}}, "notes_on_the_results": {"notes": ["Through its 6 Se, U shares edges with 3 U and 3 Ti. Through its 6 Se, Ti shares edges with 6 U. That count leaves out Rb.", "The magnetic order is undecided, since the lowest states are too close to rank with confidence.", "It has no gap, as the valence and conduction bands overlap, by at least 0.24 eV. r²SCAN puts the filled 5f levels of uranium too high and the empty ones too low, which can close a gap, and then makes its magnetic order unreliable.", "With spin–orbit coupling it has no gap, as the valence and conduction bands, of both spins together, overlap by at least 0.17 eV. Without it there is none, as they overlap by at least 0.24 eV. The two overlaps come from different k-points, so a change in them needn't all be the coupling's."]}, "run_times": {"relaxation_and_ground_state": ["The learned potential PET-OMat, first guess at the structure, which DFT may not use (11 atoms): 14 s on 4 vCPUs (AMD EPYC).", "r²SCAN+rVV10 single point (11 atoms, 30 k-points, spin-polarised): 3.1 min on 4 vCPUs (Intel Xeon).", "r²SCAN+rVV10 single point, 10 runs (spin-polarised): from 67 s (11 atoms, 160 k-points, light settings) to 6.5 min (22 atoms, 147 k-points) on 16 vCPUs, summing to 30 min.", "r²SCAN+rVV10 relaxation (11 atoms, 135 k-points, spin-polarised, 6 steps): 6.2 min on 16 vCPUs (Intel Xeon).", "r²SCAN+rVV10 single point, 8 runs (light settings): from 11 s (11 atoms, 180 k-points) to 2.0 min (22 atoms, 90 k-points, spin-polarised) on 16 vCPUs (Intel Xeon), summing to 8.3 min.", "r²SCAN+rVV10 single point with band energies, 4 runs (11 atoms, 294 k-points, spin-polarised): from 87 s (bands at 17 k-points) to 6.2 min (bands at 217 k-points) on 16 vCPUs, summing to 15 min.", "r²SCAN+rVV10 single point with density of states (11 atoms, 63 k-points, 504-point k-mesh for the density of states, spin-polarised): 3.4 min on 16 vCPUs (Intel Xeon).", "r²SCAN+rVV10+SOC single point with density of states (11 atoms, 63 k-points, 504-point k-mesh for the density of states): 10 min on 16 vCPUs (Intel Xeon).", "r²SCAN+rVV10+SOC single point with band energies (11 atoms, 63 k-points, bands at 16 k-points): 6.9 min on 16 vCPUs (Intel Xeon).", "Together these used 21 vCPU-hours."]}}